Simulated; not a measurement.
{"formula": "ZnF2", "space_group": "P4_2/mnm", "property": "the electronic and static permittivities, Born charges and optical vibrations at Γ", "method": {"name": "the dielectric response, starting from the crystal as relaxed in r²SCANh", "program": "our DFT code", "run_in": "r²SCANh", "as_run": ["Our DFT code calculated the response to a field and the vibrations at Γ by perturbation theory in r²SCANh, for the relaxed crystal."], "by_quantity": ["birefringence: r²SCANh, of the electrons alone, at long wavelengths; in size", "refractive index: r²SCANh, of the electrons alone, at long wavelengths"], "in_general": "Perturbation theory gives the electronic permittivity and, except in most magnets, the Born charges. Where it can't take the ground state's functional, another stands in. Harmonic vibrations give the ions' part. Against measurements, r²SCAN's electronic permittivity was typically 5% off (HSE06's 2%), at worst 31% high or 66% low, and the top frequency 3%. Across 120 crystals, r²SCAN's static permittivity was typically 4% off below 20, and 21% above. Our DFT code gives the electrons' response and force constants. A repeat uses VASP. Our own scripts take slopes where runs give only forces or Berry phases, impose symmetry and sum rules, find the modes, and apply Gonze and Lee's formulas."}, "notes": ["Our DFT code calculated the response to a field and the vibrations at Γ by perturbation theory in r²SCANh, for the relaxed crystal."], "structure": {"cell": {"a": 4.693, "c": 3.12}, "sites": [["Zn", "2a", 0, 0, 0], ["F", "4f", 0.3033, 0.3033, 0]], "relaxed_in": "r²SCANh", "starting_structure": "a measured one from the Crystallography Open Database"}, "values": {"electronic_permittivity": 2.33, "static_permittivity": 7.3, "refractive_index": 1.528, "birefringence": 0.031, "lowest_optical_vibration_at_Γ_in_cm⁻¹": 62, "highest_vibration_at_Γ_without_the_longitudinal_shift_in_cm⁻¹": 528, "highest_vibration_at_Γ_with_the_longitudinal_shift_in_cm⁻¹": 528}, "notes_on_the_results": {"notes": ["Electronic permittivity ε∞, with the ions held: 2.30 in the plane of a and b and 2.40 along c, with a mean of 2.33. Well below the gap and above the vibrations, the mean gives a refractive index of 1.528, and the birefringence is 0.031, with the higher index for a field along c.", "Born charges in e, as means over directions: Zn +2.29, F −1.15 (principal values −1.51, −1.21 and −0.72).", "Static permittivity, with the ions free and the cell held: 7.87 in the plane of a and b and 6.25 along c, with a mean of 7.33. Of the 4.99 that the ions add to the mean, 2.80 comes from the vibration at 171 cm⁻¹ (kinetic energy 73% F and 27% Zn), 1.28 from that at 300 cm⁻¹ (63% F and 37% Zn) and 0.82 from that at 392 cm⁻¹ (88% F and 12% Zn). The polar vibrations' mean frequency, weighted by what each adds and taken over inverse squares, is 207 cm⁻¹.", "Optical vibrations at Γ, without the longitudinal shift, in cm⁻¹: 62, 121, 171* (×2), 249* (×2), 252 (×2), 256, 300*, 350, 364, 392* (×2), 528. Those marked * are infrared-active. The lowest one's kinetic energy is 100% F, and the highest one's 100% F. With the field that a long polar wave brings, the polar vibrations reach 513 cm⁻¹ at most, so the highest frequency is still the 528 of one that isn't polar."]}, "run_times": {"this_calculation": ["Our DFT code, r²SCANh DFPT Γ-point phonons with their ground state (6 atoms, 128 k-points): 63 s on 16 vCPUs (AMD EPYC).", "Our DFT code, r²SCANh single point (6 atoms, 45 k-points): 4 s on 16 vCPUs (AMD EPYC).", "Our DFT code, r²SCANh DFPT permittivity and Born charges with their ground state (6 atoms, 45 k-points): 54 s on 16 vCPUs (AMD EPYC).", "Together these used 32 vCPU-minutes."]}}